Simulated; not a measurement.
{"series": "S on As in GaAlAs₂", "what_changes": "the dopant's concentration, and with it the shape of its ordered array", "about": "These values are gathered from the members' own records, and the series may have further members that aren't given here. A pair of members is compared in the methods that have both. The methods disagree on it if two put it in opposite orders, each by more than any stated margin, and it's otherwise too close to tell if one is within that margin. Signs are counted likewise. A percentage is null where the mean size is within the margin. Agreement between methods doesn't show that they're right.", "quantities": [{"quantity": "free electrons for each dopant, with holes negative", "methods_and_checks": ["Plane-wave PAW calculations in VASP 6.6.1 (our patched build) of ordered supercells with the undoped lattice, on r²SCAN's structures (with rVV10 in a layered host), with no spin–orbit coupling. Our own script unfolds their bands onto the host's."], "members": [{"member": "1.56% of the As sites (3.4×10²⁰ cm⁻³)", "r²SCAN": 1.0, "TASK": 1.0, "LAK": 1.0}, {"member": "3.12% of the As sites (6.8×10²⁰ cm⁻³)", "HSE06": 1.0, "r²SCAN": 1.0, "TASK": 1.0, "LAK": 1.0}, {"member": "6.25% of the As sites (1.4×10²¹ cm⁻³)", "HSE06": 1.0, "r²SCAN": 1.0, "TASK": 1.0, "LAK": 1.0}], "agreement": {"margin": 0.15, "all methods": {"on_each_member's_sign": {"agree": 3, "disagree": 0}, "on_each_pair's_order": {"agree": 0, "disagree": 0, "too_close_to_tell": 3}}, "TASK against r²SCAN": {"on_each_member's_sign": {"agree": 3, "disagree": 0}, "on_each_pair's_order": {"agree": 0, "disagree": 0, "too_close_to_tell": 3}, "mean_difference": 0.0, "mean_absolute_difference_as_percent_of_the_mean_size": 0.0, "mean_absolute_difference_in_changes_between_members_as_percent_of_their_mean_size": null}, "LAK against r²SCAN": {"on_each_member's_sign": {"agree": 3, "disagree": 0}, "on_each_pair's_order": {"agree": 0, "disagree": 0, "too_close_to_tell": 3}, "mean_difference": 0.0, "mean_absolute_difference_as_percent_of_the_mean_size": 0.0, "mean_absolute_difference_in_changes_between_members_as_percent_of_their_mean_size": null}, "HSE06 against r²SCAN": {"on_each_member's_sign": {"agree": 2, "disagree": 0}, "on_each_pair's_order": {"agree": 0, "disagree": 0, "too_close_to_tell": 1}, "mean_difference": 0.0, "mean_absolute_difference_as_percent_of_the_mean_size": 0.0, "mean_absolute_difference_in_changes_between_members_as_percent_of_their_mean_size": null}}}, {"quantity": "the change in the gap between the host's band edges, at the undoped lattice, in eV", "methods_and_checks": ["Plane-wave PAW calculations in VASP 6.6.1 (our patched build) of ordered supercells with the undoped lattice, on r²SCAN's structures (with rVV10 in a layered host), with no spin–orbit coupling. Our own script unfolds their bands onto the host's. None of these functionals has the carriers' dynamical screening, which narrows a real doped crystal's gap, and only the hybrid has part of their exchange. The gap's narrowing by carriers missed our check: for Si in β-Ga₂O₃ and Zn in GaAs, HSE06 gave only about 12% of that inferred from measurements, and the meta-GGAs about 5%. For 11 isovalent dopants in tetrahedral hosts and In₂O₃, HSE06's change of gap, with the lattice free, always had the measured sign, and a median error of 0.02 eV, or 18% (15 to 34% in the meta-GGAs). It missed our check on the differences between one host's dopants. The array's shape matters. For 147 dopants in two shapes of cell, scaled to one concentration, r²SCAN's change of gap differed by a median of 0.012 eV (28% of it), and for one in ten by over 0.04 eV, or more than its own size. The edges are the host's own, at Γ and at R, and each is the mean of any states that the dopant splits, at one k-point of the cell. Its own states, a split-off one or another valley may lie further into the gap."], "members": [{"member": "1.56% of the As sites (3.4×10²⁰ cm⁻³)", "r²SCAN": -0.021, "TASK": -0.027, "LAK": -0.024}, {"member": "3.12% of the As sites (6.8×10²⁰ cm⁻³)", "HSE06": -0.024, "r²SCAN": -0.007, "TASK": -0.021, "LAK": -0.012}, {"member": "6.25% of the As sites (1.4×10²¹ cm⁻³)", "HSE06": -0.021, "r²SCAN": -0.01, "TASK": -0.031, "LAK": -0.019}], "agreement": {"margin": 0.01, "all methods": {"on_each_member's_sign": {"agree": 1, "disagree": 0, "too_close_to_tell": 2}, "on_each_pair's_order": {"agree": 0, "disagree": 0, "too_close_to_tell": 3}}, "TASK against r²SCAN": {"on_each_member's_sign": {"agree": 1, "disagree": 0, "too_close_to_tell": 2}, "on_each_pair's_order": {"agree": 0, "disagree": 0, "too_close_to_tell": 3}, "mean_difference": -0.0137, "mean_absolute_difference_as_percent_of_the_mean_size": 107.9, "mean_absolute_difference_in_changes_between_members_as_percent_of_their_mean_size": null}, "LAK against r²SCAN": {"on_each_member's_sign": {"agree": 1, "disagree": 0, "too_close_to_tell": 2}, "on_each_pair's_order": {"agree": 1, "disagree": 0, "too_close_to_tell": 2}, "mean_difference": -0.00567, "mean_absolute_difference_as_percent_of_the_mean_size": 44.7, "mean_absolute_difference_in_changes_between_members_as_percent_of_their_mean_size": null}, "HSE06 against r²SCAN": {"on_each_member's_sign": {"agree": 0, "disagree": 0, "too_close_to_tell": 2}, "on_each_pair's_order": {"agree": 0, "disagree": 0, "too_close_to_tell": 1}, "mean_difference": -0.014, "mean_absolute_difference_as_percent_of_the_mean_size": null, "mean_absolute_difference_in_changes_between_members_as_percent_of_their_mean_size": null}}}, {"quantity": "the Fermi level's depth into the conduction band, in eV", "methods_and_checks": ["Plane-wave PAW calculations in VASP 6.6.1 (our patched build) of ordered supercells with the undoped lattice, on r²SCAN's structures (with rVV10 in a layered host), with no spin–orbit coupling. Our own script unfolds their bands onto the host's. The rise of the absorption edge, or of the Fermi level over the valence edge, missed our check: for 10 donors in oxides and GaN, HSE06's was always above the measured one, by a median of 0.24 eV, or 82%, and the meta-GGAs' by 0.23 to 0.29 eV. It had the right order in 39 of the 41 pairs of one lab's samples that differ by over 0.05 eV. Between two shapes of cell, for 120 donors and acceptors in r²SCAN, the dopant's effect on the Fermi level differed by a median of 0.006 eV (2% of its depth), and for one in ten by over 0.04 eV (9%). Its effect on the mass differed by under 4% of the mass for nine in ten."], "members": [{"member": "1.56% of the As sites (3.4×10²⁰ cm⁻³)", "r²SCAN": 0.341, "TASK": 0.341, "LAK": 0.295}, {"member": "3.12% of the As sites (6.8×10²⁰ cm⁻³)", "HSE06": 0.423, "r²SCAN": 0.45, "TASK": 0.463, "LAK": 0.406}, {"member": "6.25% of the As sites (1.4×10²¹ cm⁻³)", "HSE06": 0.482, "r²SCAN": 0.521, "TASK": 0.548, "LAK": 0.467}], "agreement": {"margin": 0.03, "all methods": {"on_each_member's_sign": {"agree": 3, "disagree": 0}, "on_each_pair's_order": {"agree": 3, "disagree": 0}}, "TASK against r²SCAN": {"on_each_member's_sign": {"agree": 3, "disagree": 0}, "on_each_pair's_order": {"agree": 3, "disagree": 0}, "mean_difference": 0.0133, "mean_absolute_difference_as_percent_of_the_mean_size": 3.0, "mean_absolute_difference_in_changes_between_members_as_percent_of_their_mean_size": 15.0}, "LAK against r²SCAN": {"on_each_member's_sign": {"agree": 3, "disagree": 0}, "on_each_pair's_order": {"agree": 3, "disagree": 0}, "mean_difference": -0.048, "mean_absolute_difference_as_percent_of_the_mean_size": 11.0, "mean_absolute_difference_in_changes_between_members_as_percent_of_their_mean_size": 5.6}, "HSE06 against r²SCAN": {"on_each_member's_sign": {"agree": 2, "disagree": 0}, "on_each_pair's_order": {"agree": 1, "disagree": 0}, "mean_difference": -0.033, "mean_absolute_difference_as_percent_of_the_mean_size": 6.8, "mean_absolute_difference_in_changes_between_members_as_percent_of_their_mean_size": 16.9}}}, {"quantity": "the electrons' optical mass, in free electron masses", "methods_and_checks": ["Plane-wave PAW calculations in VASP 6.6.1 (our patched build) of ordered supercells with the undoped lattice, on r²SCAN's structures (with rVV10 in a layered host), with no spin–orbit coupling. Our own script unfolds their bands onto the host's. The masses missed our check against measured plasma energies: for 10 pairs of host and dopant, HSE06's median error was 32%, and the meta-GGAs' 19 to 34%. In HSE06, Mo in In₂O₃ got no mass, and counts as a miss. P in Ge was within 1%, Sn in In₂O₃ about 10% too light, C in GaAs 45% too heavy, and Nb in SrTiO₃ 65% too light. Two labs' masses for Al in ZnO themselves differ by a factor of 1.8. Between two shapes of cell, for 120 donors and acceptors in r²SCAN, the dopant's effect on the Fermi level differed by a median of 0.006 eV (2% of its depth), and for one in ten by over 0.04 eV (9%). Its effect on the mass differed by under 4% of the mass for nine in ten."], "members": [{"member": "1.56% of the As sites (3.4×10²⁰ cm⁻³)", "r²SCAN": 0.278, "TASK": 0.285, "LAK": 0.313}, {"member": "3.12% of the As sites (6.8×10²⁰ cm⁻³)", "HSE06": 0.329, "r²SCAN": 0.336, "TASK": 0.349, "LAK": 0.36}, {"member": "6.25% of the As sites (1.4×10²¹ cm⁻³)", "HSE06": 0.372, "r²SCAN": 0.384, "TASK": 0.399, "LAK": 0.407}], "agreement": {"margin": 0.03, "all methods": {"on_each_member's_sign": {"agree": 3, "disagree": 0}, "on_each_pair's_order": {"agree": 3, "disagree": 0}}, "TASK against r²SCAN": {"on_each_member's_sign": {"agree": 3, "disagree": 0}, "on_each_pair's_order": {"agree": 3, "disagree": 0}, "mean_difference": 0.0117, "mean_absolute_difference_as_percent_of_the_mean_size": 3.5, "mean_absolute_difference_in_changes_between_members_as_percent_of_their_mean_size": 7.5}, "LAK against r²SCAN": {"on_each_member's_sign": {"agree": 3, "disagree": 0}, "on_each_pair's_order": {"agree": 3, "disagree": 0}, "mean_difference": 0.0273, "mean_absolute_difference_as_percent_of_the_mean_size": 8.2, "mean_absolute_difference_in_changes_between_members_as_percent_of_their_mean_size": 11.3}, "HSE06 against r²SCAN": {"on_each_member's_sign": {"agree": 2, "disagree": 0}, "on_each_pair's_order": {"agree": 1, "disagree": 0}, "mean_difference": -0.0095, "mean_absolute_difference_as_percent_of_the_mean_size": 2.6, "mean_absolute_difference_in_changes_between_members_as_percent_of_their_mean_size": 10.4}}}, {"quantity": "the electrons' optical mass over that of the undoped host's rigid bands with as many, less one, in %", "methods_and_checks": ["Plane-wave PAW calculations in VASP 6.6.1 (our patched build) of ordered supercells with the undoped lattice, on r²SCAN's structures (with rVV10 in a layered host), with no spin–orbit coupling. Our own script unfolds their bands onto the host's. Between two shapes of cell, for 120 donors and acceptors in r²SCAN, the dopant's effect on the Fermi level differed by a median of 0.006 eV (2% of its depth), and for one in ten by over 0.04 eV (9%). Its effect on the mass differed by under 4% of the mass for nine in ten."], "members": [{"member": "1.56% of the As sites (3.4×10²⁰ cm⁻³)", "r²SCAN": 1.0, "TASK": 2.0, "LAK": 1.0}, {"member": "3.12% of the As sites (6.8×10²⁰ cm⁻³)", "HSE06": 2.0, "r²SCAN": 3.0, "TASK": 4.0, "LAK": 2.0}, {"member": "6.25% of the As sites (1.4×10²¹ cm⁻³)", "HSE06": 5.0, "r²SCAN": 5.0, "TASK": 5.0, "LAK": 6.0}], "agreement": {"margin": 8.0, "all methods": {"on_each_member's_sign": {"agree": 0, "disagree": 0, "too_close_to_tell": 3}, "on_each_pair's_order": {"agree": 0, "disagree": 0, "too_close_to_tell": 3}}, "TASK against r²SCAN": {"on_each_member's_sign": {"agree": 0, "disagree": 0, "too_close_to_tell": 3}, "on_each_pair's_order": {"agree": 0, "disagree": 0, "too_close_to_tell": 3}, "mean_difference": 0.667, "mean_absolute_difference_as_percent_of_the_mean_size": null, "mean_absolute_difference_in_changes_between_members_as_percent_of_their_mean_size": null}, "LAK against r²SCAN": {"on_each_member's_sign": {"agree": 0, "disagree": 0, "too_close_to_tell": 3}, "on_each_pair's_order": {"agree": 0, "disagree": 0, "too_close_to_tell": 3}, "mean_difference": 0.0, "mean_absolute_difference_as_percent_of_the_mean_size": null, "mean_absolute_difference_in_changes_between_members_as_percent_of_their_mean_size": null}, "HSE06 against r²SCAN": {"on_each_member's_sign": {"agree": 0, "disagree": 0, "too_close_to_tell": 2}, "on_each_pair's_order": {"agree": 0, "disagree": 0, "too_close_to_tell": 1}, "mean_difference": -0.5, "mean_absolute_difference_as_percent_of_the_mean_size": null, "mean_absolute_difference_in_changes_between_members_as_percent_of_their_mean_size": null}}}, {"quantity": "the rise of the vertical absorption edge with electrons, at the undoped lattice, in eV", "methods_and_checks": ["Plane-wave PAW calculations in VASP 6.6.1 (our patched build) of ordered supercells with the undoped lattice, on r²SCAN's structures (with rVV10 in a layered host), with no spin–orbit coupling. Our own script unfolds their bands onto the host's. None of these functionals has the carriers' dynamical screening, which narrows a real doped crystal's gap, and only the hybrid has part of their exchange. The rise of the absorption edge, or of the Fermi level over the valence edge, missed our check: for 10 donors in oxides and GaN, HSE06's was always above the measured one, by a median of 0.24 eV, or 82%, and the meta-GGAs' by 0.23 to 0.29 eV. It had the right order in 39 of the 41 pairs of one lab's samples that differ by over 0.05 eV."], "members": [{"member": "1.56% of the As sites (3.4×10²⁰ cm⁻³)", "r²SCAN": 0.259, "LAK": 0.137}, {"member": "3.12% of the As sites (6.8×10²⁰ cm⁻³)", "HSE06": 0.352, "r²SCAN": 0.372, "LAK": 0.253}, {"member": "6.25% of the As sites (1.4×10²¹ cm⁻³)", "HSE06": 0.42, "r²SCAN": 0.448, "LAK": 0.314}], "agreement": {"margin": 0.03, "all methods": {"on_each_member's_sign": {"agree": 3, "disagree": 0}, "on_each_pair's_order": {"agree": 3, "disagree": 0}}, "LAK against r²SCAN": {"on_each_member's_sign": {"agree": 3, "disagree": 0}, "on_each_pair's_order": {"agree": 3, "disagree": 0}, "mean_difference": -0.125, "mean_absolute_difference_as_percent_of_the_mean_size": 34.8, "mean_absolute_difference_in_changes_between_members_as_percent_of_their_mean_size": 7.9}, "HSE06 against r²SCAN": {"on_each_member's_sign": {"agree": 2, "disagree": 0}, "on_each_pair's_order": {"agree": 1, "disagree": 0}, "mean_difference": -0.024, "mean_absolute_difference_as_percent_of_the_mean_size": 5.9, "mean_absolute_difference_in_changes_between_members_as_percent_of_their_mean_size": 10.5}}}, {"quantity": "the change in the gap once the lattice is free, in eV", "methods_and_checks": ["Plane-wave PAW calculations in VASP 6.6.1 (our patched build) of ordered supercells with the undoped lattice, on r²SCAN's structures (with rVV10 in a layered host), with no spin–orbit coupling. Our own script unfolds their bands onto the host's. None of these functionals has the carriers' dynamical screening, which narrows a real doped crystal's gap, and only the hybrid has part of their exchange. The gap's narrowing by carriers missed our check: for Si in β-Ga₂O₃ and Zn in GaAs, HSE06 gave only about 12% of that inferred from measurements, and the meta-GGAs about 5%. For 11 isovalent dopants in tetrahedral hosts and In₂O₃, HSE06's change of gap, with the lattice free, always had the measured sign, and a median error of 0.02 eV, or 18% (15 to 34% in the meta-GGAs). It missed our check on the differences between one host's dopants. The array's shape matters. For 147 dopants in two shapes of cell, scaled to one concentration, r²SCAN's change of gap differed by a median of 0.012 eV (28% of it), and for one in ten by over 0.04 eV, or more than its own size. The edges are the host's own, at Γ and at R, and each is the mean of any states that the dopant splits, at one k-point of the cell. Its own states, a split-off one or another valley may lie further into the gap. To that is added the undoped host's change of gap, in r²SCAN, under the strain that would free the doped cell."], "members": [{"member": "3.12% of the As sites (6.8×10²⁰ cm⁻³)", "HSE06": -0.025, "r²SCAN": -0.007, "TASK": -0.022, "LAK": -0.012}, {"member": "6.25% of the As sites (1.4×10²¹ cm⁻³)", "HSE06": -0.019, "r²SCAN": -0.007, "TASK": -0.028, "LAK": -0.016}], "agreement": {"margin": 0.01, "all methods": {"on_each_member's_sign": {"agree": 0, "disagree": 0, "too_close_to_tell": 2}, "on_each_pair's_order": {"agree": 0, "disagree": 0, "too_close_to_tell": 1}}, "r²SCAN against HSE06": {"on_each_member's_sign": {"agree": 0, "disagree": 0, "too_close_to_tell": 2}, "on_each_pair's_order": {"agree": 0, "disagree": 0, "too_close_to_tell": 1}, "mean_difference": 0.015, "mean_absolute_difference_as_percent_of_the_mean_size": 68.2, "mean_absolute_difference_in_changes_between_members_as_percent_of_their_mean_size": null}, "TASK against HSE06": {"on_each_member's_sign": {"agree": 2, "disagree": 0}, "on_each_pair's_order": {"agree": 0, "disagree": 0, "too_close_to_tell": 1}, "mean_difference": -0.003, "mean_absolute_difference_as_percent_of_the_mean_size": 27.3, "mean_absolute_difference_in_changes_between_members_as_percent_of_their_mean_size": null}, "LAK against HSE06": {"on_each_member's_sign": {"agree": 2, "disagree": 0}, "on_each_pair's_order": {"agree": 0, "disagree": 0, "too_close_to_tell": 1}, "mean_difference": 0.008, "mean_absolute_difference_as_percent_of_the_mean_size": 36.4, "mean_absolute_difference_in_changes_between_members_as_percent_of_their_mean_size": null}}}, {"quantity": "the lattice's mean linear strain over the dopants' density, in Å³", "methods_and_checks": ["r²SCAN in VASP 6.6.1 (our patched build): the stress of an ordered supercell, relaxed at the undoped lattice, over the host's stiffness. Against measured lattices, for 17 dopants in Si, Ge, diamond, GaAs, GaSb and two oxides, the median error in the strain over the dopants' density was 0.25 Å³, or 9%, with every sign right, which passed our check. In those oxides, Nb's in SrTiO₃ was 1% too large, and Sn's in In₂O₃ 37% too small. It has no layered host. "], "members": [{"member": "3.12% of the As sites (6.8×10²⁰ cm⁻³)", "r²SCAN": -0.03}, {"member": "6.25% of the As sites (1.4×10²¹ cm⁻³)", "r²SCAN": -0.33}]}]}